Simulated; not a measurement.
{"formula": "Zn3BeSe4", "space_group": "I-42m", "property": "dielectric response", "method": {"name": "r²SCAN perturbation theory, at 0 K", "program": "dft", "known_error": "In our tests against measurements, in r²SCAN, electronic permittivities of main-group and closed-shell compounds were typically 4% too high (65 crystals), and static ones under 20 were 4% off (85, mostly measured at room temperature)."}, "notes": ["The indices and the reflectance, at normal incidence, hold well below the gap and above the vibrations, and the polarisability is by Clausius and Mossotti's relation. A single permittivity is a mean over directions, and the single index and the reflectance follow from the mean electronic permittivity. The principal indices are listed lowest first, and the birefringence is their spread.", "Tensors have x along a and y in the plane of a and b, and a Born tensor is that of the atom at its site's listed position, with a row for each direction of the field. An element's sites are numbered in the structure's order.", "The listed frequencies are harmonic, at Γ and transverse, with each degenerate set given once. Stability away from Γ wasn't calculated.", "The static permittivity is for a cell that keeps its shape, so it leaves out any part from a piezoelectric strain.", "The remaining notes are on the crystal's structure and ground state.", "The gap in r²SCAN is typically 20 to 30% too narrow, by our tests."], "caution": "Some of these results are doubtful; see the notes after them.", "values": {"static_permittivity": 9.08, "electronic_permittivity": 6.18, "ionic_permittivity": 2.89, "refractive_index": 2.49, "principal_refractive_indices": [2.478, 2.491, 2.491], "birefringence": 0.013, "reflectance_below_the_gap": 0.182, "electronic_polarisability_Å3_per_formula_unit": 25.7, "static_permittivity_tensor": [[9.12, 0, 0], [0, 9.12, 0], [0, 0, 8.99]], "electronic_permittivity_tensor": [[6.21, 0, 0], [0, 6.21, 0], [0, 0, 6.14]], "born_charges_e": [{"site": "Zn1", "mean": 2.04, "tensor": [[2.13, 0, 0], [0, 2.13, 0], [0, 0, 1.87]]}, {"site": "Zn2", "mean": 2.02, "tensor": [[1.98, -0.1, 0], [0.1, 1.98, 0], [0, 0, 2.1]]}, {"site": "Be", "mean": 1.73, "tensor": [[1.74, 0, 0], [0, 1.74, 0], [0, 0, 1.71]]}, {"site": "Se", "mean": -1.95, "tensor": [[-1.96, -0.07, 0.11], [-0.07, -1.96, 0.11], [0.08, 0.08, -1.95]]}], "infrared_active_frequencies_cm-1": [81, 111, 116, 196, 208, 213, 213, 214, 449, 467], "permittivity_that_each_adds": [0.01, 0.09, 0.16, 0.82, 0.61, 0.03, 0.08, 0.52, 0.4, 0.17], "other_optical_frequencies_cm-1": [91, 184, 186, 202, 237], "highest_polar_longitudinal_frequency_cm-1": 487}, "structure": {"cell": {"a": 5.542, "c": 11.049}, "sites": [["Zn", "2a", 0, 0, 0], ["Zn", "4d", 0, 0.5, 0.25], ["Be", "2b", 0, 0, 0.5], ["Se", "8i", 0.2342, 0.2342, 0.3815]], "relaxed_in": "r²SCAN", "starting_structure": "a calculated one from the Alexandria database"}, "ground_state": {"method": "r²SCAN", "program": "dft", "energy_above_hull_meV_per_atom": 10, "magnetic_order": "none"}, "notes_on_the_results": {"notes": ["The k-mesh may be coarse for the vibrations. It wasn't refined further, since a small error in their forces would change the static permittivity by under 4%.", "Of the 2.89 that the ions add to the mean permittivity, 0.82 comes from the vibration at 196 cm⁻¹ (kinetic energy 73% Zn and 27% Se), 0.61 from that at 208 cm⁻¹ (52% Se and 48% Zn) and 0.52 from that at 214 cm⁻¹ (59% Se and 41% Zn). The lowest vibration that adds 0.1 or more is at 116 cm⁻¹ (50% Zn and 48% Se), and adds 0.16. The polar vibrations' mean frequency, weighted by what each adds and taken over inverse squares, is 209 cm⁻¹. That leaves out those under 116 cm⁻¹, which together add only 0.10.", "The lowest optical vibration's kinetic energy is 58% Zn and 41% Se, and the highest one's 94% Be."]}, "run_times": {"this_property": ["r²SCAN DFPT Γ-point phonons, permittivity and Born charges with their ground state (8 atoms, 5×5×5 k-mesh, 5×5×5 k-mesh for the density and further k-points of its own for the field's response): 26 s on 16 vCPUs (AMD EPYC)."]}}